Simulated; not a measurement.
{"formula": "Ni2Pd3Pt", "space_group": "C2/m", "property": "orbital make-up of the electronic states", "method": {"name": "r²SCAN, with Löwdin's projections of the states", "program": "our DFT code", "known_error": "In our tests on 61 crystals, our DFT code and VASP agreed within 0.05 eV on a centre and 1 point on a share nine times in ten, but another choice of orbitals often changes a share by 10 to 60% of itself, and typically moves a centre by 0.1 eV, or by 0.3 for an early metal's d and 0.7 for a metal's p."}, "notes": ["Our DFT code projects the states on free atoms' orbitals, made orthogonal by Löwdin's method, and our own script averages over energy, so counts and shares are approximate.", "A shell's centre is the mean energy of the middle 80% of its filled states, over all its element's atoms, and its marks are the means around their 10% and 90% points. Its count includes its share of the bonds, so a formally empty shell has one too.", "Energies are from the Fermi level, and states are counted down to −12 eV. A shell may have gaps between its marks, so its centre is a mean and needn't be a level. Weight in a distant band can pull a mark far out, and the centre too.", "Densities of states are of both spins, and are converged to about 5%, except beside narrow peaks and in dips. Those at the Fermi level are averaged over about 0.1 eV, so beside a steep edge they take in its tail.", "The rest of the states lies in shells that aren't named, such as most elements' outer s, or in no orbital, as between the atoms. Most metals' empty p shells aren't projected on, so their neighbours' counts and shares take in part of that weight.", "These states are calculated without spin–orbit coupling, which would split Pt 5d.", "The remaining notes are on the crystal's structure and ground state.", "r²SCAN can give a metal moments that are too large, or that the real one lacks, and can choose the wrong order."], "structure": {"cell": {"a": 11.472, "b": 3.824, "c": 8.417, "beta": 116.41}, "sites": [["Ni", "4i", 0.0417, 0, 0.3831], ["Ni", "4i", 0.2854, 0, 0.6208], ["Pd", "4i", 0.126, 0, 0.138], ["Pd", "4i", 0.2069, 0, 0.8678], ["Pd", "4i", 0.4639, 0, 0.1391], ["Pt", "4i", 0.3735, 0, 0.3928]], "relaxed_in": "r²SCAN", "starting_structure": "a calculated one from the Alexandria database"}, "values": {"filled_shells": {"Ni 3d": {"electrons_per_atom": 8.7, "centre_eV": -2.19, "lower_mark_eV": -4.3, "upper_mark_eV": -0.6}, "Pd 4d": {"electrons_per_atom": 9.3, "centre_eV": -2.76, "lower_mark_eV": -4.9, "upper_mark_eV": -0.7}, "Pt 5d": {"electrons_per_atom": 9.0, "centre_eV": -3.56, "lower_mark_eV": -5.6, "upper_mark_eV": -0.8}}, "states_at_the_fermi_level_per_eV_per_atom": 0.77, "mean_states_per_eV_per_atom_in_ranges_from_the_fermi_level": {"−1.5 to 0 eV": 1.69, "−0.3 to 0 eV": 1.05, "0 to 0.3 eV": 0.75, "0 to 1.5 eV": 0.57}, "shares_at_the_fermi_level_percent": {"Pd 4d": 40, "Ni 3d": 36, "Pt 5d": 12, "the rest": 12}, "states_at_the_fermi_level_per_eV_per_atom_of_its_element": {"Ni 3d": 0.83, "Pd 4d": 0.62, "Pt 5d": 0.57}}, "ground_state": {"method": "r²SCAN", "program": "our DFT code", "energy_above_hull_meV_per_atom": 19, "magnetic_order": "ferromagnetic"}, "notes_on_the_results": {"notes": ["Within 1.5 eV of the Fermi level the density of states, per eV and atom and averaged over about 0.1 eV, is highest (2.15) at −0.85 eV. Within 1.5 eV of the Fermi level it is lowest (0.26) at the upper end of that range."]}, "run_times": {"this_property": ["Our DFT code, r²SCAN single point with density of states (12 atoms, 10×10×10 k-mesh, 19×19×19 k-mesh for the density of states, spin-polarised): 7.5 min on 16 vCPUs (AMD EPYC)."]}}